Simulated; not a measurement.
{"formula": "HfCuAl", "space_group": "P-62m", "property": "Bader charges", "method": {"name": "r²SCAN, with Bader's analysis of the density", "program": "our DFT code", "known_error": "In our tests on over 100 crystals, our DFT code's and VASP's mean charges of an element differed by 0.01 e in the median, and by about 0.3 e at most, in perchlorates, where our DFT code's match a calculation with all the electrons."}, "notes": ["Sites are numbered by element in the order of the structure's list, and are given only where an element's atoms differ by 0.05 e or more.", "A Bader charge is not an oxidation state: in a salt it's usually smaller, and in an alloy it also counts how the atoms share the space.", "Our own script averages the atoms' charges, and gives any maximum of the density on a bond between two like atoms of a non-metal or metalloid to those atoms.", "Electrons between the atoms, as in an electride, count as an atom's unless the density has a maximum there.", "The values leave out spin–orbit coupling."], "values": {"mean_charges_e": {"Hf": 1.46, "Cu": -2.41, "Al": 0.94}, "charges_of_unlike_sites_e": {"Cu1": -2.62, "Cu2": -2.3}, "mean_basin_volumes_Å3": {"Hf": 15.0, "Cu": 22.2, "Al": 10.9}}, "structure": {"cell": {"a": 6.495, "c": 3.954}, "sites": [["Hf", "3f", 0.42, 0, 0], ["Cu", "1a", 0, 0, 0], ["Cu", "2d", "1/3", "2/3", 0.5], ["Al", "3g", 0.7536, 0, 0.5]], "relaxed_in": "r²SCAN", "starting_structure": "a calculated one from the Alexandria database"}, "ground_state": {"method": "r²SCAN", "program": "our DFT code", "energy_above_hull_meV_per_atom": 0, "magnetic_order": "none"}, "run_times": {"this_property": ["Our DFT code, r²SCAN single point with Bader charges (9 atoms, 832 k-points): 46 s on 4 vCPUs (AMD EPYC)."]}}